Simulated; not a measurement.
{"formula": "VSb3(PO4)4", "space_group": "Pm", "property": "effective masses", "method": {"name": "r²SCAN+U without spin–orbit coupling or phonons, as the bare bands' conductivity masses, averaged over each edge's carriers at 300 K", "program": "The DFT code and BoltzTraP2 26.3.1"}, "notes": ["A carrier's mass is the harmonic mean over directions.", "The distance to the next band is the least at one k-point, among the states within 0.1 eV of the edge.", "A density-of-states mass is that of one band with both spins which would hold as many carriers.", "The moments are held in their order, which a real crystal may have lost at 300 K. Another order, even of nearly the same energy, can halve or double a heavy mass.", "These masses can depend strongly on the U, and with the same U two codes differed by a quarter in one of our tests. Real carriers in such a crystal may hop as small polarons, which are left out.", "Coordinates of k are in the reciprocal axes of the conventional cell.", "The remaining notes are on the crystal's structure and ground state.", "In our tests on oxides, the gap in r²SCAN with a U missed measured ones by 0.5 eV on average, and was about as often too wide as too narrow.", "r²SCAN+U can choose the wrong magnetic order, or give one to a crystal that really has none."], "caution": "Some of these results are doubtful; see the notes after them.", "values": {"electron_mass_mₑ": 19, "electron_masses_by_direction_mₑ": {"at 2° from a": 11, "along b": 26, "at 2° from the normal to the ab plane": 38}, "electron_density_of_states_mass_mₑ": 6.5, "effective_density_of_conduction_states_at_300_K_per_cm3": 4.2e+20, "conduction_bottom_at": "zone-boundary point k = (0, 0.5, 0.5)", "distance_to_the_next_conduction_band_of_its_spin_eV": 1.13, "distance_to_the_conduction_bottom_of_the_other_spin_eV": 1.23, "hole_mass_mₑ": 1.5, "hole_masses_by_direction_mₑ": {"along b": 0.61, "at 4° from the normal to the bc plane": 4.4, "at 4° from c": 16}, "hole_density_of_states_mass_mₑ": 2.9, "effective_density_of_valence_states_at_300_K_per_cm3": 1.2e+20, "valence_top_at": "near k = (0.43, 0.5, 0.33)", "distance_to_the_next_valence_band_of_its_spin_eV": 0.16, "distance_to_the_valence_top_of_the_other_spin_eV": 0.01}, "structure": {"cell": {"a": 4.961, "b": 6.55, "c": 9.985, "beta": 97.23}, "sites": [["V", "1a", 0.1024, 0, -0.009], ["Sb", "1a", 0.1972, 0, 0.4343], ["Sb", "1b", 0.6884, 0.5, 0.0966], ["Sb", "1b", 0.7885, 0.5, 0.5818], ["P", "1a", 0.711, 0, 0.1677], ["P", "1a", 0.7932, 0, 0.6722], ["P", "1b", 0.1305, 0.5, 0.8889], ["P", "1b", 0.1887, 0.5, 0.3622], ["O", "1a", 0.067, 0, 0.6106], ["O", "1a", 0.4039, 0, 0.1451], ["O", "1a", 0.8074, 0, 0.3192], ["O", "1a", 0.8794, 0, 0.8243], ["O", "1b", 0.1205, 0.5, 0.7338], ["O", "1b", 0.0698, 0.5, 0.2139], ["O", "1b", 0.494, 0.5, 0.3702], ["O", "1b", 0.8269, 0.5, 0.9183], ["O", "2c", 0.0762, 0.3197, 0.4422], ["O", "2c", 0.2699, 0.3046, 0.9494], ["O", "2c", 0.6273, 0.1888, 0.6245], ["O", "2c", 0.841, 0.1775, 0.0939]], "relaxed_in": "r²SCAN+U (U = 1 eV on V)", "starting_structure": "a calculated one from the Materials Project"}, "ground_state": {"method": "r²SCAN+U", "program": "dft", "energy_above_hull_meV_per_atom": 88, "magnetic_order": "ferromagnetic", "kind_of_order_is_decided_in_this_method": false}, "notes_on_the_results": {"notes": ["HSE06 puts the valence top at zone-boundary point k = (0.5, 0.5, −0.5), so the holes' masses may differ from these.", "The gap of these bands, 1.39 eV, is well under HSE06's, 2.60, but HSE06 can overstate the gaps of such compounds, so either may be the nearer.", "The remaining notes are on the crystal's structure and ground state.", "The crystal's relaxation moved far from the starting structure.", "The magnetic order is undecided, since the lowest states are too close to rank with confidence."], "on_the_method": {"known_error": "We have no test on magnets or on bands as narrow as its electrons', whose masses depend strongly on the functional and the U, and whose real carriers often hop as small polarons."}}, "run_times": {"this_property": ["r²SCAN+U single point with band energies, 6 runs (24 atoms, 140 k-points, spin-polarised): from 27 s (bands at 1 k-point) to 1.9 min (bands at 320 k-points) on 16 vCPUs (AMD EPYC), summing to 7.4 min.", "BoltzTraP2, band interpolation and Boltzmann transport (24 atoms, 5 bands, 553 irreducible k-points): 6 s on 4 vCPUs (AMD EPYC).", "Together these used 2.0 vCPU-hours."]}}